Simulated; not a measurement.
{"formula": "CdIn2S4", "space_group": "Fd-3m", "property": "the gap and the moments in a hybrid functional", "method": {"name": "a hybrid functional, starting from the crystal as relaxed in r²SCAN", "program": "dft", "settings": {"hybrid": "r2SCAN0"}, "run_in": "r²SCAN0", "as_run": ["The DFT code calculated the crystal as relaxed in r²SCAN, with no atom moved, in r²SCAN0, which has 25% exact exchange at every range, with the rest of exchange and correlation from r²SCAN."], "in_general": "Bands and any moments are made self-consistent in the hybrid from the ground state's magnetic order, with atoms held and without spin–orbit coupling. The less a crystal screens, the more exact exchange it needs. In our tests against 125 nonmagnetic solids' measured gaps, HSE06 was mostly nearer where PBE0 gave under 5 eV, which averaged 0.5 too wide. PBE0 was nearer above. Beyond 6.5 eV both fell short. The DFT code gives the levels and the moments, and our own scripts find the band edges among them.", "caveats": ["It is calculated as a normal spinel, with all the Cd on the tetrahedral sites. Real samples can be partly inverted."]}, "notes": ["The DFT code calculated the crystal as relaxed in r²SCAN, with no atom moved, in r²SCAN0, which has 25% exact exchange at every range, with the rest of exchange and correlation from r²SCAN."], "values": {"band_gap_by_r²SCAN0_in_eV": 3.22}, "structure": {"origin_choice": 2, "cell": {"a": 10.918}, "sites": [["Cd", "8a", 0.125, 0.125, 0.125], ["In", "16d", 0.5, 0.5, 0.5], ["S", "32e", 0.2595, 0.2595, 0.2595]], "relaxed_in": "r²SCAN", "starting_structure": "a measured one from the Crystallography Open Database"}, "notes_on_the_results": {"notes": ["Band gap (r²SCAN0): 3.22 eV, indirect, from a point near k = (0.6, 0.6, 0) to Γ. The least direct gap is 3.36 eV, at Γ. r²SCAN's own gap is 1.77 eV, and its least direct gap is 1.89 eV. Here k is in the reciprocal axes of the conventional cell."]}, "run_times": {"this_calculation": ["r²SCAN0 single point with band energies (14 atoms, 3×3×3 k-mesh, bands at 4 k-points): 63 s on 16 vCPUs (AMD EPYC)."]}}